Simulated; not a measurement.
{"material": "amorphous SiO₂/largely crystalline HfO₂ with an oxide layer of 75% Zr and 25% Ce", "family": "dipole layers between amorphous silica and largely crystalline hafnia", "design": {"dopant": "Ce", "codopant": "Zr", "share": 75}, "added_cations_1e14_per_cm2": {"Ce": 1.81, "Zr": 5.44}, "method": "Learned potentials made this structure. NEP89 quenched the two films, and PET-MAD relaxed them, and then, with every mass set to 25 u, melted the middle of the stack at 5000 K, held it at 3200 K for 4.5 ps, cooled it to 1400 K in 9 ps and then to 100 K, and relaxed it. r²SCAN at 500 eV (PAW, Γ point, dipole correction) then relaxed it for up to 12 steps, towards 0.12 eV/Å. Atoms tagged 0 stayed where the potentials put them, and those tagged 2 moved as one body. The undoped stacks' and crystalline oxides' values were calculated beforehand in the DFT code, with the same PAW files. A threshold shift is the vacuum step of a blank, which is the same stack with a layer of HfO₂, less this stack's.", "check_against_measurements": "This method missed its check: for six elements, differences between mean shifts were 0.32 V off, where 0.25 was allowed and predicting no change gives 0.44. That supports a large change's direction, and not its size. The other quantities are unchecked. No measured shift was compared for Ce. No measured shift was compared for Zr.", "limits": "There is no silicon channel, gate metal or fixed charge, and the layer was put at the interface by hand. The potentials have no explicit long-range electrostatics. PET-MAD's energies favour large dipoles more than r²SCAN's do, so it probably exaggerates differences between layers. The slab's free faces can set its gap. The melt's height is fixed by an assumed volume for each oxide, which the added thickness mostly repeats.", "note": "This is one small glass. Its step scatters from glass to glass by 0.6 to 1.2 V, depending on the layer, so only the mean of many is a prediction. A state's shares are as the DFT code divides it among the atoms, and another division would give other shares.", "zero_of_the_shifts": "The blank only adds HfO₂ to HfO₂, which should shift nothing, yet its vacuum step lies 0.26 ± 0.05 V from that of the stack with no layer, for an unknown cause. So the zero of these shifts is unsure by about that much, and those from the blank were mostly more negative than the measured ones.", "threshold_shift_of_all_cells_V": {"mean": -0.289, "standard_error": 0.06, "cells": 124, "mean_from_the_stack_with_no_layer": -0.02}, "r2SCAN": {"vacuum_step_hafnia_less_silica_eV": -1.571, "slab_gap_eV": 1.66, "highest_filled_state_shares": {"O": 0.91, "Si": 0.0, "Hf": 0.01, "Zr": 0.03, "Ce": 0.04}, "lowest_empty_state_shares": {"O": 0.03, "Si": 0.0, "Hf": 0.0, "Zr": 0.0, "Ce": 0.97}, "threshold_shift_V": -0.022, "largest_force_left_eV_per_angstrom": 0.09, "dopants": {"Ce": {"effective_coordination_number": 4.37, "oxygen_bond_angstrom": 2.203, "share_of_its_oxygens_on_Si": 0.0, "share_of_its_oxygens_on_Hf": 0.5}, "Zr": {"effective_coordination_number": 5.15, "oxygen_bond_angstrom": 2.091, "share_of_its_oxygens_on_Si": 0.09, "share_of_its_oxygens_on_Hf": 0.52}}, "Si_O_Si_bridges": 47, "oxygens_on_one_Si": 2, "O_O_bonds": 0}, "structure_from_the_learned_potentials": {"cell_angstrom": [10.5, 10.5, 29.0], "elements": "O O O Si O O Si O O Si Si Si O O Si Si O Si O Si O Si Si Si O O Si O Si O O O Si Si O O Si O O Si O O Si O O O O O O O O O O Si O Si Si O O Si O O O O O O O O Si O O O O O O O Hf Hf Hf Hf Hf Hf O Hf O Hf O O O O Hf O Hf O O O Hf O O Hf O O O O O O Hf Hf O O O O Hf Hf O O O O O O O O O O Hf O O O O O Hf Hf Hf Hf O Hf O Hf O O O O O Hf O O O O Zr O O O O O Zr Zr O O Ce O Zr O Zr O O Ce Zr O", "tags": "100100001000001110111101111100100010100001000010111100110001100001110101211222212111111212221122221122111111212121212111212221212211222212121221111111111111111111111111", "positions_angstrom": [[9.96, 7.15, 19.962], [1.394, 6.51, 7.276], [8.62, 4.161, 5.019], [0.502, 6.652, 10.82], [8.257, 10.079, 8.559], [5.277, 7.773, 5.491], [3.845, 8.242, 6.058], [9.301, 0.424, 6.457], [5.086, 8.391, 9.959], [4.896, 7.31, 8.769], [1.675, 0.043, 8.644], [8.517, 4.153, 8.147], [9.757, 8.275, 7.19], [2.667, 0.768, 7.607], [8.485, 10.049, 10.236], [7.072, 2.334, 10.899], [5.729, 2.435, 11.835], [6.628, 7.547, 6.344], [4.27, 5.966, 9.451], [3.168, 0.313, 12.82], [4.05, 2.235, 9.785], [7.452, 7.618, 12.084], [4.367, 3.67, 6.062], [4.703, 8.376, 11.546], [10.008, 10.235, 10.808], [9.853, 5.7, 11.498], [8.402, 5.066, 11.041], [0.869, 8.088, 11.523], [2.022, 5.938, 5.894], [6.277, 7.185, 7.911], [7.237, 6.124, 11.424], [3.202, 4.806, 5.927], [3.911, 0.792, 6.597], [8.727, 9.536, 7.108], [6.538, 2.632, 9.374], [3.847, 7.892, 7.662], [0.953, 9.721, 11.34], [3.892, 2.138, 5.639], [4.679, 3.568, 7.651], [0.535, 7.675, 7.997], [0.061, 2.708, 6.188], [8.083, 3.503, 11.455], [7.195, 4.681, 5.689], [7.486, 8.92, 6.277], [1.434, 8.998, 8.24], [0.747, 5.16, 5.177], [8.059, 8.63, 10.926], [3.81, 9.864, 5.816], [10.461, 7.058, 9.36], [7.681, 0.832, 10.862], [6.029, 8.296, 12.445], [3.19, 1.838, 12.225], [7.202, 4.192, 7.227], [10.064, 4.243, 5.838], [8.245, 7.315, 13.434], [3.462, 5.752, 10.863], [5.148, 2.332, 8.579], [7.341, 6.294, 5.628], [0.371, 0.977, 8.443], [4.192, 2.716, 11.332], [1.98, 10.377, 10.225], [2.702, 7.331, 5.304], [9.688, 4.899, 7.29], [8.979, 2.593, 8.263], [5.714, 4.137, 5.211], [1.851, 5.755, 10.694], [3.89, 4.317, 11.515], [8.364, 5.015, 9.447], [9.943, 1.676, 7.312], [2.9, 8.414, 15.969], [5.21, 1.019, 7.593], [3.974, 9.746, 11.911], [9.969, 0.876, 23.981], [6.48, 9.678, 20.296], [9.894, 1.932, 20.093], [1.219, 3.269, 21.965], [2.972, 4.687, 22.446], [1.219, 2.024, 23.553], [8.225, 7.269, 23.556], [9.871, 5.786, 18.349], [6.471, 4.688, 22.446], [8.216, 3.055, 19.761], [10.302, 2.935, 15.935], [8.187, 8.267, 19.851], [3.913, 0.386, 14.243], [2.943, 0.399, 18.709], [4.628, 9.673, 18.454], [8.231, 8.518, 21.974], [1.564, 4.139, 18.039], [1.221, 5.797, 22.166], [9.972, 9.933, 22.459], [1.223, 8.518, 21.973], [1.205, 3.092, 19.875], [6.449, 7.14, 20.102], [9.975, 8.565, 23.936], [2.971, 8.567, 23.929], [8.22, 2.022, 23.551], [2.969, 3.319, 23.921], [7.874, 4.578, 14.883], [6.471, 5.708, 18.586], [9.97, 3.318, 23.926], [4.72, 0.548, 22.162], [3.312, 3.043, 15.537], [1.118, 1.637, 18.379], [6.465, 1.93, 19.994], [10.093, 10.435, 16.705], [4.708, 8.276, 19.893], [3.057, 5.677, 18.413], [4.722, 5.801, 22.158], [1.242, 6.832, 18.176], [6.468, 3.318, 23.917], [2.919, 4.425, 20.26], [2.969, 9.935, 22.455], [6.375, 0.424, 18.605], [2.976, 6.124, 23.974], [6.551, 4.427, 20.273], [8.223, 0.545, 22.167], [10.048, 4.452, 20.101], [8.204, 4.317, 18.112], [2.958, 1.891, 20.095], [2.97, 0.878, 23.977], [3.009, 7.09, 19.982], [1.218, 0.546, 22.168], [4.718, 3.275, 21.963], [6.47, 9.936, 22.454], [8.112, 9.636, 18.269], [6.472, 6.125, 23.974], [2.936, 9.614, 20.371], [8.226, 3.269, 21.965], [8.223, 5.798, 22.162], [9.91, 0.414, 18.66], [4.699, 3.047, 19.84], [4.719, 2.024, 23.547], [4.724, 7.271, 23.553], [9.971, 6.123, 23.978], [9.972, 4.684, 22.451], [6.812, 8.27, 15.803], [1.222, 7.27, 23.557], [4.795, 7.045, 18.2], [6.473, 8.567, 23.926], [9.9, 9.662, 20.288], [4.722, 8.523, 21.97], [6.468, 0.878, 23.975], [1.252, 8.153, 19.895], [1.259, 9.531, 18.427], [4.996, 6.508, 14.409], [1.592, 10.293, 12.746], [9.864, 6.152, 16.378], [8.235, 2.946, 15.947], [8.167, 6.901, 18.282], [6.163, 0.187, 16.57], [8.176, 1.186, 15.046], [4.765, 4.428, 18.397], [4.644, 1.67, 18.206], [1.582, 2.636, 16.573], [4.816, 7.548, 16.073], [9.418, 8.456, 15.369], [6.339, 5.861, 16.526], [5.0, 4.583, 15.192], [3.544, 5.772, 16.426], [8.151, 9.954, 16.016], [6.006, 2.806, 15.862], [8.133, 6.634, 15.339], [2.687, 0.793, 16.675], [8.208, 1.663, 18.083], [0.878, 8.5, 16.277], [4.548, 1.294, 15.911], [3.814, 7.031, 11.794]]}, "structure_after_r2SCAN": {"cell_angstrom": [10.5, 10.5, 29.0], "elements": "O O O Si O O Si O O Si Si Si O O Si Si O Si O Si O Si Si Si O O Si O Si O O O Si Si O O Si O O Si O O Si O O O O O O O O O O Si O Si Si O O Si O O O O O O O O Si O O O O O O O Hf Hf Hf Hf Hf Hf O Hf O Hf O O O O Hf O Hf O O O Hf O O Hf O O O O O O Hf Hf O O O O Hf Hf O O O O O O O O O O Hf O O O O O Hf Hf Hf Hf O Hf O Hf O O O O O Hf O O O O Zr O O O O O Zr Zr O O Ce O Zr O Zr O O Ce Zr O", "tags": "100100001000001110111101111100100010100001000010111100110001100001110101211222212111111212221122221122111111212121212111212221212211222212121221111111111111111111111111", "positions_angstrom": [[9.399, 7.854, 19.943], [1.394, 6.51, 7.276], [8.62, 4.161, 5.019], [0.511, 6.641, 10.805], [8.257, 10.079, 8.559], [5.277, 7.773, 5.491], [3.845, 8.242, 6.058], [9.301, 0.424, 6.457], [4.983, 8.399, 9.975], [4.896, 7.31, 8.769], [1.675, 0.043, 8.644], [8.517, 4.153, 8.147], [9.757, 8.275, 7.19], [2.667, 0.768, 7.607], [8.472, 10.053, 10.215], [7.061, 2.33, 10.895], [5.706, 2.386, 11.808], [6.628, 7.547, 6.344], [4.289, 5.942, 9.419], [3.07, 0.34, 12.869], [4.037, 2.204, 9.76], [7.441, 7.661, 12.039], [4.367, 3.67, 6.062], [4.625, 8.348, 11.576], [9.993, 10.198, 10.79], [9.867, 5.69, 11.495], [8.41, 5.064, 11.048], [0.89, 8.07, 11.524], [2.022, 5.938, 5.894], [6.277, 7.185, 7.911], [7.27, 6.129, 11.472], [3.202, 4.806, 5.927], [3.911, 0.792, 6.597], [8.727, 9.536, 7.108], [6.536, 2.641, 9.371], [3.847, 7.892, 7.662], [0.934, 9.706, 11.328], [3.892, 2.138, 5.639], [4.679, 3.568, 7.651], [0.535, 7.675, 7.997], [0.061, 2.708, 6.188], [8.064, 3.506, 11.453], [7.195, 4.681, 5.689], [7.486, 8.92, 6.277], [1.434, 8.998, 8.24], [0.747, 5.16, 5.177], [8.009, 8.628, 10.848], [3.81, 9.864, 5.816], [10.455, 7.064, 9.358], [7.69, 0.838, 10.859], [5.991, 8.262, 12.397], [3.151, 1.814, 12.17], [7.202, 4.192, 7.227], [10.064, 4.243, 5.838], [8.221, 7.546, 13.419], [3.452, 5.71, 10.805], [5.148, 2.332, 8.579], [7.341, 6.294, 5.628], [0.371, 0.977, 8.443], [4.18, 2.681, 11.302], [1.978, 10.361, 10.229], [2.702, 7.331, 5.304], [9.688, 4.899, 7.29], [8.979, 2.593, 8.263], [5.714, 4.137, 5.211], [1.843, 5.729, 10.632], [3.871, 4.281, 11.466], [8.355, 5.014, 9.452], [9.943, 1.676, 7.312], [2.361, 9.068, 16.027], [5.21, 1.019, 7.593], [3.897, 9.685, 12.08], [9.404, 1.583, 23.933], [5.918, 10.375, 20.25], [9.34, 2.625, 20.037], [0.655, 3.976, 21.917], [2.408, 5.394, 22.398], [0.655, 2.731, 23.505], [7.661, 7.976, 23.508], [9.323, 6.468, 18.364], [5.907, 5.395, 22.398], [7.654, 3.744, 19.729], [9.746, 3.573, 15.93], [7.632, 8.962, 19.81], [3.662, 0.588, 14.345], [2.381, 1.078, 18.65], [4.069, 10.354, 18.398], [7.666, 9.225, 21.926], [1.006, 4.821, 17.998], [0.657, 6.504, 22.118], [9.408, 10.64, 22.411], [0.658, 9.226, 21.925], [0.655, 3.776, 19.825], [5.897, 7.838, 20.068], [9.411, 9.272, 23.888], [2.406, 9.274, 23.881], [7.656, 2.729, 23.503], [2.404, 4.026, 23.873], [7.336, 5.206, 14.915], [5.914, 6.399, 18.55], [9.405, 4.025, 23.878], [4.156, 1.256, 22.114], [2.773, 3.641, 15.407], [0.573, 2.324, 18.324], [5.908, 2.622, 19.953], [9.543, 11.09, 16.658], [4.155, 8.97, 19.85], [2.496, 6.368, 18.385], [4.158, 6.508, 22.11], [0.684, 7.514, 18.176], [5.904, 4.025, 23.869], [2.356, 5.12, 20.216], [2.404, 10.642, 22.407], [5.826, 1.11, 18.571], [2.411, 6.831, 23.926], [6.001, 5.124, 20.234], [7.658, 1.252, 22.119], [9.493, 5.148, 20.076], [7.656, 4.999, 18.087], [2.401, 2.579, 20.04], [2.406, 1.586, 23.929], [2.46, 7.79, 19.959], [0.654, 1.254, 22.12], [4.154, 3.982, 21.915], [5.906, 10.643, 22.406], [7.562, 10.318, 18.224], [5.908, 6.832, 23.926], [2.372, 10.317, 20.319], [7.662, 3.976, 21.917], [7.659, 6.505, 22.114], [9.363, 1.105, 18.603], [4.14, 3.727, 19.796], [4.155, 2.731, 23.499], [4.159, 7.978, 23.504], [9.407, 6.83, 23.93], [9.408, 5.391, 22.403], [6.314, 8.906, 15.676], [0.658, 7.977, 23.509], [4.247, 7.722, 18.18], [5.909, 9.274, 23.878], [9.34, 10.365, 20.24], [4.157, 9.23, 21.922], [5.904, 1.585, 23.927], [0.703, 8.848, 19.858], [0.697, 10.217, 18.383], [4.362, 7.217, 14.399], [1.493, 10.332, 12.744], [9.354, 6.798, 16.391], [7.682, 3.575, 15.955], [7.618, 7.585, 18.249], [5.644, 0.838, 16.551], [7.636, 1.836, 15.009], [4.214, 5.108, 18.372], [4.09, 2.345, 18.152], [1.05, 3.327, 16.506], [4.303, 8.245, 16.045], [8.898, 9.11, 15.33], [5.77, 6.544, 16.49], [4.433, 5.256, 15.173], [2.986, 6.422, 16.417], [7.597, 10.606, 15.959], [5.437, 3.441, 15.805], [7.679, 7.238, 15.336], [2.135, 1.457, 16.607], [7.647, 2.353, 18.045], [0.337, 9.174, 16.237], [4.02, 1.901, 15.866], [3.787, 6.963, 11.772]]}, "run_times": ["melt and quench of 2 cells with the learned potential PET-MAD, 64 runs (168 atoms): 2,177 to 7,781 s each on 4 vCPUs (AMD EPYC, Intel Xeon).", "r²SCAN relaxation, 128 runs (168 atoms): 385 to 3,536 s each on 16 vCPUs (AMD EPYC, Intel Xeon).", "HSE06 single point, 4 runs (168 atoms): 550 to 2,776 s each on 16 vCPUs (AMD EPYC, Intel Xeon)."]}